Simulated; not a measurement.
{"formula": "Li2CeBr6", "space_group": "P-31m", "property": "relaxed structure and formation energy", "method": {"name": "r²SCAN+rVV10", "program": "our DFT code", "known_error": "On layered crystals in our tests, it missed measured formation enthalpies by 0.08 eV per atom and volumes by 1.9% on average. Its competing phases and elements may have used any of our builds. Put on one zero, their energies agreed within 0.13 meV per atom in nine of ten, but about one magnetic run in fifty ended in another state."}, "notes": ["A learned potential took the relaxation's first steps, and DFT finished it. No distortion of lower symmetry was looked for, except any that an order of spins or orbitals brings, so the crystal may be unstable against one.", "The hull is built from a list of measured and predicted phases of these elements, in the same method. Most of those were relaxed by a learned potential and then loosely by DFT, which in a few left the potential's cell as it was.", "The formation energy is relative to bcc Li, fcc Ce and solid Br₂.", "r²SCAN leaves the 4f electron of trivalent Ce at the Fermi level, which can make an insulator a metal. A partly filled 4f shell has several states in r²SCAN, and a calculation can end in one that is up to 0.1 eV per atom above the lowest.", "The gap of a halide in r²SCAN+rVV10 is typically 25 to 35% too narrow, by our tests."], "caution": "Some of these results are doubtful; see the notes after them.", "values": {"formation_energy_eV_per_atom": -1.749, "energy_above_hull_meV_per_atom": 0, "cohesive_energy_eV_per_atom": 3.58, "band_gap_eV": 1.45, "gap_is_direct": true, "least_direct_gap_eV": 1.45, "density_g_per_cm3": 4.14, "volume_Å3_per_atom": 28.26, "magnetic_order": "none", "dimensions_of_bonding": 2, "is_polar": false, "nearest_neighbours_Å": {"Li–Br": 2.74, "Ce–Br": 2.78}, "neighbours": {"Li": "6 Br at 2.74 Å [LiBr₆ octahedron]", "Ce": "6 Br at 2.78 Å [CeBr₆ octahedron]", "Br": "2 Li at 2.74 Å and 1 Ce at 2.78 Å"}, "shortest_distances_of_other_pairs_Å": {"Li–Li": 3.95, "Li–Ce": 3.95}, "lowest_mixture_of_other_formulas": [{"formula": "CeBr4", "space_group": "I4_1/a", "share_of_atoms": 0.556, "formation_energy_eV_per_atom": -1.754, "structure_is_by_analogy": true}, {"formula": "LiBr", "space_group": "Fm-3m", "share_of_atoms": 0.444, "formation_energy_eV_per_atom": -1.736, "structure_is_from": "the Materials Project"}], "energy_above_that_mixture_meV_per_atom": -2}, "structure": {"cell": {"a": 6.838, "c": 6.28}, "sites": [["Li", "2c", "1/3", "2/3", 0], ["Ce", "1a", 0, 0, 0], ["Br", "6k", 0.3385, 0, 0.2464]], "relaxed_in": "r²SCAN+rVV10", "before_relaxation": {"source": "a calculated one, made by putting other elements into a structure from the Materials Project or the Crystallography Open Database and relaxing it with the learned potential PET-OMat", "space_group": "P-31m", "cell": {"a": 6.969, "c": 6.745}, "sites": [["Li", "2c", "1/3", "2/3", 0], ["Ce", "1a", 0, 0, 0], ["Br", "6k", 0.3358, 0, 0.2286]]}}, "repeats": [{"of": "relaxation and ground state", "report": ["VASP relaxed Li₂CeBr₆ again in r²SCAN+rVV10, from our DFT code's structure but with its own starting spins, with VASP's own PAW files and energies of the elements. Our DFT code's values are in brackets.", "It has space group P-31m, with a = 6.845 Å (6.838 Å), c = 6.286 Å (6.280 Å), and no atom shifted by more than 0.002 Å within the cell.", "Formation energy: −1.756 eV per atom (−1.749).", "Volume: 28.34 Å³ per atom (28.26).", "Gap: 1.43 eV (1.45)."], "run_times": {"this_calculation": ["The learned potential PET-OMat, finite-difference Hessian to precondition DFT's relaxation, 2 runs (9 atoms): 9 to 10 s each on 4 vCPUs."]}}], "notes_on_the_results": {"notes": ["Through its 6 Br, Li shares edges with 3 Li and 3 Ce. Through its 6 Br, Ce shares edges with 6 Li.", "The strongest bonds, judged by their lengths, form layers, and the shortest contact between those is Br–Br at 3.88 Å.", "Another structure of this formula, one built by analogy with a form of Li₂UBr₆, in space group P-31c, is level with the crystal, and has nearly the same volume.", "The relaxed crystal is itself among the listed phases, one built by analogy with a form of Li₂UBr₆.", "No moments survive from a start with parallel spins.", "The band gap is direct, at K. The conduction bands are as low at L, to within 0.01 eV.", "Its Ce comes out tetravalent, with no moment, which is doubtful in a compound without N, O, F or Cl: in our tests Ce was trivalent in all 30 such compounds that had a gap and a measured structure, though most of their formulas ask for that. So the real crystal, if it exists, may have moments on Ce, and then a narrower gap or none, whatever the method's usual error."]}, "run_times": {"relaxation_and_ground_state": ["Our DFT code, r²SCAN+rVV10 single point (9 atoms, 4×4×4 k-mesh, spin-polarised): 12 s on 4 vCPUs (AMD EPYC).", "Our DFT code, r²SCAN+rVV10 relaxation, 2 runs (9 atoms, 4×4×4 k-mesh): 8 s (2 steps) and 16 s (7 steps) on 4 vCPUs (AMD EPYC).", "Our DFT code, r²SCAN+rVV10 relaxation (9 atoms, 150 k-points, 2 steps): 5 s on 16 vCPUs (AMD EPYC).", "Our DFT code, r²SCAN+rVV10 single point with band energies, 2 runs (9 atoms, 4×4×4 k-mesh): 8 s (bands at 49 k-points) and 10 s (bands at 35 k-points) on 4 vCPUs (AMD EPYC).", "Together these used 4.9 vCPU-minutes."]}}